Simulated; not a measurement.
{"formula": "Ag5(PO4)Se", "space_group": "P4/nmm", "property": "point defect", "of": {"defect": "Se vacancy"}, "method": {"name": "HSE06 supercell at one k-point, with the atoms held where r²SCAN left them after a search in PBEsol, and corrected for its size", "program": "VASP 6.6.1, with our DFT code for the band gap and the permittivities, and pydefect 0.10.1 for the correction", "known_error": "Seven anion vacancies' levels were 0.5 eV from measured ones on average."}, "notes": ["Charges from +2 to 0 were calculated, in a supercell of 66 atoms whose images lie 9.7 Å apart. There, at one mean-value k-point, away from Γ, VASP relaxed five defect structures with PBEsol, and then, with r²SCAN, the best at each charge that the defect held. A relaxation stops, often at its first step in the second functional, once it is predicted to gain under 4 meV more in the first or 8 meV in the second, and that gain is counted. One that runs out of steps may have up to 50 meV left. The size correction (after Kumagai and Oba) uses a static permittivity of 10.4 to 15.1 by axis.", "VASP then ran HSE06 on one of the defect's structures and on the perfect cell, with the atoms held. Those are the states that were stable in r²SCAN or might become so, and the hybrid hasn't tested any other charge. The valence-band top is the perfect cell's highest level, moved by r²SCAN's step from its k-point to the true top, and the gap of 1.4 eV is HSE06's by our DFT code.", "The remaining notes are on the crystal's structure and ground state.", "r²SCAN puts Cu's and Ag's filled d levels too high, so such a compound's gap is typically 0.8 to 1.5 eV too narrow, and can close."], "caution": "Some of these results are doubtful; see the notes after them.", "values": {"host_band_gap_eV": 1.35, "stable_charges": [0], "further_charges_may_be_stable": true, "transition_levels": []}, "structure": {"origin_choice": 2, "cell": {"a": 6.872, "c": 7.29}, "sites": [["Ag", "2c", 0.25, 0.25, 0.0308], ["Ag", "8j", 0.032, 0.032, 0.3053], ["P", "2a", 0.75, 0.25, 0], ["O", "8i", 0.25, 0.5656, 0.8775], ["Se", "2c", 0.25, 0.25, 0.5082]], "relaxed_in": "r²SCAN", "starting_structure": "a calculated one from the Materials Project"}, "ground_state": {"method": "r²SCAN", "program": "our DFT code", "energy_above_hull_meV_per_atom": 0, "magnetic_order": "none"}, "notes_on_the_results": {"notes": ["The defect is neutral at every Fermi level, with no level found in the gap. No positive state was found to be stable in the gap. No negative state was found to be stable in the gap.", "Counting from the valence-band top, the study from r²SCAN's energies, in the same gap, has no level in the gap.", "At a charge of 0, its 8 nearest Ag (at first 2.58 to 3.06 Å away) move about 0.05 Å inwards.", "No run was made at a negative charge, since the search stops where PBEsol shows no level of the defect's own for more electrons, so such a state isn't ruled out."]}, "run_times": {"this_property": ["Our DFT code, r²SCAN single point (22 atoms, 36 k-points): 24 s on 4 vCPUs (Intel Xeon).", "Our DFT code, HSE06 single point with band energies (22 atoms, 54 k-points, bands at 1 k-point): 3.4 min on 16 vCPUs (Intel Xeon).", "Our DFT code, r²SCAN single point with band energies (22 atoms, 54 k-points, bands at 4 k-points): 37 s on 4 vCPUs (Intel Xeon).", "Our DFT code, r²SCAN DFPT Γ-point phonons, permittivity and Born charges with their ground state (22 atoms, 5×5×5 k-mesh, 8×8×8 k-mesh for the density and further k-points of its own for the field's response): 18 s on one H100 GPU.", "pydefect, finite-size charge corrections, 3 runs: 2 to 3 s each on 4 vCPUs (AMD EPYC), summing to 8 s.", "Its runs, timed or not, include those on the perfect crystal, and the semilocal search for the defect's structures."]}}